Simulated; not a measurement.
{"formula": "C18H16Cl2", "space_group": "P-1", "property": "orbital make-up of the electronic states", "method": {"name": "r²SCAN+rVV10, with Löwdin's projections of the states", "program": "our DFT code", "known_error": "In our tests on 61 crystals, our DFT code and VASP agreed within 0.05 eV on a centre and 1 point on a share nine times in ten, but another choice of orbitals often changes a share by 10 to 60% of itself, and typically moves a centre by 0.1 eV, or by 0.3 for an early metal's d and 0.7 for a metal's p."}, "notes": ["Our DFT code projects the states on free atoms' orbitals, made orthogonal by Löwdin's method, and our own script averages over energy, so counts and shares are approximate.", "A shell's centre is the mean energy of the middle 80% of its filled states, over all its element's atoms, and its marks are the means around their 10% and 90% points. Its count includes its share of the bonds, so a formally empty shell has one too.", "Energies are from the valence-band top, and states are counted down to −12 eV, or −17 for C 2p and Cl 3p. A shell may have gaps between its marks, so its centre is a mean and needn't be a level. Weight in a distant band can pull a mark far out, and the centre too.", "The shares of the highest filled and the lowest empty state are means over any states that are degenerate with them. Those within 0.3 eV can differ, since a flatter band nearby can outweigh that state.", "The rest of the states lies in shells that aren't named, such as most elements' outer s, or in no orbital, as between the atoms.", "The remaining notes are on the crystal's structure and ground state.", "In a crystal of molecules, the gap in r²SCAN+rVV10 was typically 35 to 45% narrower than by G₀W₀ in our tests."], "values": {"filled_shells": {"C 2p": {"electrons_per_atom": 3.1, "centre_eV": null, "lower_mark_eV": null, "upper_mark_eV": -0.9}, "H 1s": {"electrons_per_atom": 0.7, "centre_eV": -5.51, "lower_mark_eV": -9.4, "upper_mark_eV": -2.8}, "Cl 3p": {"electrons_per_atom": 5.1, "centre_eV": -3.25, "lower_mark_eV": -6.9, "upper_mark_eV": -1.7}}, "shares_within_0.3_eV_of_the_valence_band_top_percent": {"C 2p": 75, "Cl 3p": 21, "H 1s": 3, "the rest": 2}, "shares_within_0.3_eV_of_the_conduction_band_bottom_percent": {"C 2p": 84, "Cl 3p": 5, "H 1s": 4, "the rest": 7}, "shares_of_the_highest_filled_state_percent": {"C 2p": 73, "Cl 3p": 22, "H 1s": 2, "the rest": 2}, "shares_of_the_lowest_empty_state_percent": {"C 2p": 84, "Cl 3p": 5, "H 1s": 4, "the rest": 7}}, "structure": {"cell": {"a": 5.59, "b": 8.131, "c": 8.251, "alpha": 69.98, "beta": 81.96, "gamma": 83.56}, "sites": [["C", "2i", 0.0774, 0.2381, 0.3428], ["C", "2i", 0.0751, 0.4165, 0.3166], ["C", "2i", 0.0932, 0.2725, 0.8059], ["C", "2i", 0.1058, 0.467, 0.769], ["C", "2i", 0.104, 0.8261, 0.7136], ["C", "2i", 0.2864, 0.5323, 0.8256], ["C", "2i", 0.2865, 0.711, 0.7972], ["C", "2i", 0.3281, 0.1661, 0.8321], ["C", "2i", 0.3882, 0.0523, 0.9847], ["H", "2i", 0.0311, 0.7794, 0.0764], ["H", "2i", 0.0138, 0.2547, 0.6994], ["H", "2i", 0.1039, 0.9655, 0.6914], ["H", "2i", 0.2158, 0.4658, 0.3624], ["H", "2i", 0.2211, 0.1494, 0.4073], ["H", "2i", 0.2518, 0.041, 0.0948], ["H", "2i", 0.4288, 0.4431, 0.8916], ["H", "2i", 0.4296, 0.7607, 0.84], ["Cl", "2i", 0.4699, 0.7999, 0.3562]], "relaxed_in": "r²SCAN+rVV10", "starting_structure": "a measured one from the Crystallography Open Database"}, "ground_state": {"method": "r²SCAN+rVV10", "program": "our DFT code", "energy_above_hull_meV_per_atom": 159, "magnetic_order": "none"}, "notes_on_the_results": {"notes": ["Part of C 2p lies far down, among the s bands, which pull its lower mark down to −11.5 eV, and can pull its centre too, which comes out at −5.08 eV, so neither is given as a value."]}, "run_times": {"this_property": ["Our DFT code, r²SCAN+rVV10 single point with density of states (36 atoms, 80 k-points, 640-point k-mesh for the density of states): 51 s on 16 vCPUs (AMD EPYC)."]}}